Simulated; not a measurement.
{"formula": "SnGeS2", "space_group": "Pmc2_1", "property": "one free layer's structure and bands, and the energy to peel it off the crystal", "method": {"name": "r²SCAN+rVV10, with HSE06 for the gap that is marked so", "program": "dft", "known_error": "In our tests its exfoliation energies lay within the wide scatter of measurements for three crystals and 35% under the one measurement for a fourth, the gaps of 11 monolayers were on average a fifth narrower than tunnelling spectra give on a substrate (which itself narrows them), and the ionisation energies of three dichalcogenides were within 0.15 eV of the usual values on a substrate, so that with the narrow gaps their affinities came out 0.4 to 0.6 eV too large, while wide-gap BN's ionisation energy was 1.5 eV too small. Those tests were all without HSE06."}, "notes": ["A layer's two faces differ, and the crystal's layers all point one way, so the free layer's energy includes that of the field across it, which the crystal lacks.", "X lies along the layer's a, and Y along its b.", "The layer is polar, so its ionisation energies and affinities are for its lower face and then its upper one, by the heights in its structure.", "The layer's other figures leave out spin–orbit coupling.", "The layer was relaxed with about 14 Å of vacuum between its images, keeping its symmetry, and wasn't tested for distortions or unstable vibrations. Its cell is converged to about 0.3% by its stress, with any steps made between relaxations in fixed cells.", "The space group and the ground state are the bulk crystal's, as are the sizes of the errors in the later notes, though their warnings about the method hold for the layer too."], "caution": "Some of these results are doubtful; see the notes after them.", "values": {"exfoliation_energy_meV_per_Å2": 32.6, "exfoliation_energy_meV_per_atom": 137, "layer_band_gap_eV": 1.69, "layer_gap_is_direct": false, "layer_least_direct_gap_eV": 1.96, "layer_valence_top_at": "Γ", "layer_conduction_bottom_at": "X", "layer_band_gap_hse06_eV": 2.06, "layer_band_gap_with_spin_orbit_eV": 1.68, "layer_ionisation_energy_eV": [5.4, 4.96], "layer_electron_affinity_eV": [3.7, 3.26], "layer_step_in_vacuum_level_eV": 0.44, "layer_magnetic_order": "none", "layer_thickness_between_outermost_nuclei_Å": 2.78, "layer_strain_when_freed_percent": {"least": -1.3, "greatest": 1.9}, "layer_spacing_in_the_crystal_Å": 5.4, "shortest_contact_between_layers_Å": 3.26}, "structure": {"free_layer": {"layer_group_in_its_standard_setting": "pm11", "cell": {"a": 3.729, "b": 4.528, "gamma": 90.0}, "columns": ["element", "x", "y", "height_Å"], "atoms": [["Sn", 0.0, 0.1982, 1.39], ["Ge", 0.5, 0.6846, -1.39], ["S", 0.0, 0.3351, -1.113], ["S", 0.5, 0.8078, 0.935]], "relaxed_in": "r²SCAN+rVV10"}, "bulk_crystal": {"cell": {"a": 3.777, "b": 4.446, "c": 10.802}, "sites": [["Sn", "2a", 0, 0.1217, 0], ["Ge", "2b", 0.5, 0.3877, 0.2381], ["S", "2a", 0, 0.262, 0.7571], ["S", "2b", 0.5, 0.273, 0.4552]], "relaxed_in": "r²SCAN+rVV10", "starting_structure": "a calculated one from the Open Quantum Materials Database"}}, "ground_state": {"method": "r²SCAN+rVV10", "program": "dft", "energy_above_hull_meV_per_atom": 20, "magnetic_order": "none"}, "notes_on_the_results": {"notes": ["Where the edges lie is less sure than the gap, since other valleys may come close.", "In HSE06, by the DFT code, at the same positions and without spin–orbit coupling or a dipole correction, the layer's gap is 2.06 eV, indirect by 0.34 eV. The crystal's gap in HSE06 is 1.30 eV.", "In the DFT code's r²SCAN+rVV10, with no dipole correction, the layer's gap is 1.68 eV with spin–orbit coupling and 1.70 eV without.", "The shortest contact between the crystal's layers is Sn–S, which may be partly a chemical bond, unlike those in the van der Waals crystals of our tests.", "The remaining notes are on the crystal's structure and ground state.", "At its size, the gap in r²SCAN+rVV10 is typically 20 to 40% too narrow, by our tests, and can be under half the real one."]}, "run_times": {"this_property": ["r²SCAN+rVV10 single point, 10 runs: from 8 s to 15 s (both of those: 8 atoms, 90 k-points) on 4 vCPUs (AMD EPYC), summing to 1.9 min.", "r²SCAN+rVV10 relaxation in a fixed cell, 5 runs (4 atoms, 30 k-points, cell with vacuum): from 10 s (4 steps) to 14 s (6 steps) on 4 vCPUs (AMD EPYC), summing to 62 s.", "r²SCAN+rVV10 single point with band energies, 4 runs (4 atoms, 30 k-points, cell with vacuum): from 14 s (bands at 35 k-points) to 18 s (bands at 73 k-points) on 4 vCPUs (AMD EPYC), summing to 65 s.", "HSE06 single point with band energies, 2 runs: 17 s (4 atoms, 36 k-points, bands at 2 k-points) and 29 s (8 atoms, 108 k-points, bands at 3 k-points) on 16 vCPUs (AMD EPYC).", "r²SCAN+rVV10+SOC single point with band energies (4 atoms, 24 k-points, bands at 13 k-points, cell with vacuum): 8 s on 16 vCPUs (AMD EPYC).", "Together these used 30 vCPU-minutes."]}}